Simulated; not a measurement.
{"material": "amorphous La₁O₀.₉₁N₀.₃₉ on monolayer MoTe₂", "family": "amorphous insulators on monolayer channels", "design": {"channel": "MoTe2", "host": "La", "guest": null, "share": 0.3, "nitrogen": 0.3}, "what": "one periodic stack of amorphous La₁O₀.₉₁N₀.₃₉ and monolayer MoTe₂, with two interfaces", "formula": "La54Mo12H8N22O52Te24", "method": "A stack is periodic, with one perfect trigonal prismatic sheet of 12 formula units between the two faces of a film of the insulator. The film was melted and quenched alone by the learned potential PET-MAD, with every mass set to 25 u, and four hydrogens on each face, which extra anions balance (two H₂O in an oxide). Restraints kept it within 21 Å, the anions apart, and each hydrogen on an anion near its face. That potential, with D3's dispersion, laid the sheet on the film and set the stack's height. Then r²SCAN+rVV10 relaxed its atoms for up to about eight steps at Γ, and r²SCAN at one other k-point lined up the sheet and the film's middle by the potentials at their atoms. The insulator's edges are medians over 6 cells of the glass alone, which PET-MAD quenched and r²SCAN relaxed. They are from PBE0 with 1/ε∞ of exact exchange, in one snapshot of PET-MAD's zero-point and 300 K vibrations. The sheet is cut from the 2H crystal, as r²SCAN+rVV10 relaxes that. Its edges are the free sheet's in HSE06, each moved as spin–orbit coupling moves r²SCAN's. The code is our DFT code, but for the crystal, the spin–orbit shifts and the glass's ε∞, which are VASP's.", "check_against_measurements": {"summary": "This method failed its check, against 20 barriers for holes by photoemission on MoS₂ and WS₂ of one or more layers. A change of insulator was 1.31 eV off (root mean square), where 0.5 was allowed and predicting no change gives 1.28. The values were 1.0 eV off, and the worst, one each of TiO₂ and ZnO, 2.5 eV. Three changes of channel on silica were 0.95 eV off, against 0.57. Six conduction edges by internal photoemission were from 0.4 eV too low to 1.4 eV too high. These figures are from before hydrogen was tethered to the anions in the melt. The channel's gap, which the barrier for electrons subtracts, is unchecked, as are the density, the permittivity and the bonds.", "properties": {}}, "caveats": ["The barriers rest on the dipoles of the film's faces, which the potential and the assumed amount of hydrogen set, and the standard errors leave that out. The potential feels no long-range field, and nothing keeps a film unpolarised. So a stack's barriers are for the film's middle, between faces whose own can differ by 2 eV. An insulator that is grown on a sheet may meet it quite differently, and its screening of the sheet's gap isn't included.", "A stack has a gap if r²SCAN gives it over 0.3 eV at its one k-point. The others are averaged in, and the mean is unsound if they are the majority.", "By our own rule, a cell is partly crystallised if its cations' strongest Bragg peak is over half a perfect crystal's. Glassy ones have 0.15 to 0.4 of it, and some lie between.", "The hybrid's gaps of these glasses can miss those of real films by about 2 eV either way. Silica's is 9.9 eV against a measured 8.9 (Afanas'ev and Stesmans, 2000).", "The quick quench leaves defects in some films, such as molecules of water, or silicon with under four anions."], "this_stack": {"electron_barrier_ev": null, "hole_barrier_ev": null, "r2scan_gap_at_one_k_point_ev": 0.157}, "mean_of_all_stacks": {"electron_barrier_ev": null, "hole_barrier_ev": null, "percent_with_a_gap": 0.0}, "partly_crystallised": false, "strongest_bragg_peak_of_the_cations": 0.271, "closest_pair_across_without_hydrogen": {"atoms": "Te–O", "angstrom": 3.27}, "hydrogens_on_no_anion": 0, "oxygens_with_two_or_more_hydrogens": 0, "quench_ps": 14.7, "structure_from_learned_potential": {"lattice_angstrom": [[12.271, 0.0, 0.0], [-6.135, 10.627, 0.0], [0.0, 0.0, 26.501]], "sites_fractional": [["Mo", 0.2017, 0.6657, 0.0533], ["Te", 0.8714, 0.3317, 0.9859], ["Te", 0.8756, 0.3311, 0.1238], ["Mo", 0.3738, 0.0004, 0.0549], ["Te", 0.0328, 0.6631, 0.9869], ["Te", 0.0414, 0.6667, 0.1244], ["Mo", 0.2078, 0.168, 0.0542], ["Te", 0.8713, 0.8352, 0.9889], ["Te", 0.8737, 0.8358, 0.1219], ["Mo", 0.3734, 0.4974, 0.0538], ["Te", 0.0391, 0.1652, 0.9861], ["Te", 0.0414, 0.169, 0.1219], ["Mo", 0.5465, 0.835, 0.0548], ["Te", 0.2065, 0.4995, 0.9859], ["Te", 0.2049, 0.5002, 0.1198], ["Mo", 0.5353, 0.3306, 0.0549], ["Te", 0.2045, 0.997, 0.9877], ["Te", 0.2057, 0.9991, 0.121], ["Mo", 0.705, 0.6669, 0.0554], ["Te", 0.3722, 0.3317, 0.9857], ["Te", 0.3717, 0.3317, 0.123], ["Mo", 0.8713, 0.003, 0.055], ["Te", 0.5403, 0.6656, 0.9863], ["Te", 0.5371, 0.6631, 0.1221], ["Mo", 0.7083, 0.1649, 0.0554], ["Te", 0.3783, 0.8341, 0.9884], ["Te", 0.3721, 0.8301, 0.1202], ["Mo", 0.8777, 0.4982, 0.0563], ["Te", 0.5412, 0.1656, 0.988], ["Te", 0.5395, 0.1661, 0.1227], ["Mo", 0.0379, 0.8292, 0.0551], ["Te", 0.7092, 0.499, 0.9898], ["Te", 0.7066, 0.4973, 0.1215], ["Mo", 0.0379, 0.332, 0.0534], ["Te", 0.7072, 0.0006, 0.9854], ["Te", 0.7079, 0.9998, 0.1239], ["La", 0.1737, 0.3533, 0.613], ["La", 0.9862, 0.5036, 0.418], ["O", 0.0178, 0.6893, 0.7528], ["O", 0.0687, 0.9048, 0.338], ["N", 0.5133, 0.8045, 0.3268], ["N", 0.5193, 0.9662, 0.231], ["La", 0.2102, 0.3613, 0.4074], ["N", 0.9278, 0.4752, 0.6512], ["La", 0.8751, 0.2496, 0.6683], ["La", 0.7591, 0.5331, 0.4924], ["La", 0.7905, 0.8357, 0.7254], ["O", 0.3911, 0.2065, 0.3401], ["O", 0.9205, 0.3865, 0.2917], ["La", 0.7219, 0.3647, 0.5991], ["O", 0.5911, 0.3805, 0.5384], ["N", 0.5246, 0.8034, 0.8546], ["O", 0.5711, 0.4679, 0.879], ["La", 0.6348, 0.687, 0.8462], ["O", 0.075, 0.9031, 0.6061], ["O", 0.2961, 0.0031, 0.5304], ["O", 0.8654, 0.7411, 0.8681], ["O", 0.1768, 0.7296, 0.5797], ["O", 0.2397, 0.5153, 0.6716], ["La", 0.538, 0.1549, 0.7327], ["O", 0.9931, 0.326, 0.7448], ["N", 0.9745, 0.2924, 0.5833], ["N", 0.6608, 0.6433, 0.7629], ["N", 0.8919, 0.6614, 0.2751], ["O", 0.8659, 0.6276, 0.5691], ["La", 0.6866, 0.6754, 0.6092], ["La", 0.1197, 0.4377, 0.2552], ["N", 0.2643, 0.5368, 0.5549], ["O", 0.5892, 0.7694, 0.6773], ["N", 0.5679, 0.3277, 0.7848], ["La", 0.435, 0.7336, 0.2389], ["La", 0.2167, 0.1348, 0.5015], ["La", 0.3431, 0.9805, 0.8711], ["La", 0.521, 0.0684, 0.519], ["O", 0.4189, 0.528, 0.8176], ["La", 0.4074, 0.2953, 0.6582], ["La", 0.6381, 0.8371, 0.5056], ["La", 0.0075, 0.6604, 0.8384], ["La", 0.1201, 0.5605, 0.7286], ["La", 0.4592, 0.0887, 0.281], ["O", 0.2756, 0.2452, 0.5801], ["N", 0.8886, 0.0406, 0.3357], ["La", 0.0641, 0.8006, 0.5223], ["N", 0.0813, 0.2078, 0.8335], ["O", 0.067, 0.9133, 0.4529], ["O", 0.2158, 0.7883, 0.6798], ["O", 0.7873, 0.9088, 0.807], ["O", 0.6501, 0.1174, 0.3306], ["N", 0.1249, 0.3147, 0.3192], ["La", 0.2917, 0.6977, 0.4882], ["La", 0.2835, 0.9515, 0.6166], ["La", 0.7366, 0.5056, 0.744], ["O", 0.6595, 0.8028, 0.2332], ["La", 0.8687, 0.208, 0.5069], ["N", 0.3551, 0.3219, 0.4651], ["O", 0.4804, 0.5047, 0.6281], ["La", 0.6337, 0.9562, 0.6309], ["La", 0.9915, 0.9727, 0.8405], ["O", 0.6632, 0.1539, 0.5904], ["O", 0.8142, 0.6897, 0.6773], ["N", 0.3473, 0.5031, 0.2357], ["La", 0.2843, 0.7132, 0.3571], ["La", 0.9402, 0.3187, 0.8266], ["O", 0.141, 0.1338, 0.3995], ["La", 0.7212, 0.6611, 0.2345], ["La", 0.9762, 0.031, 0.5956], ["La", 0.7722, 0.4494, 0.3032], ["O", 0.6148, 0.3442, 0.6747], ["O", 0.0932, 0.5279, 0.8195], ["O", 0.7208, 0.1741, 0.8386], ["La", 0.5446, 0.9775, 0.3994], ["La", 0.201, 0.9163, 0.7464], ["O", 0.4091, 0.9859, 0.7904], ["La", 0.6968, 0.9697, 0.2814], ["La", 0.6467, 0.3136, 0.8627], ["O", 0.1489, 0.9108, 0.835], ["N", 0.7612, 0.8928, 0.5884], ["O", 0.9778, 0.2938, 0.4291], ["N", 0.4815, 0.8684, 0.5618], ["O", 0.324, 0.3406, 0.729], ["N", 0.345, 0.0842, 0.6887], ["O", 0.5734, 0.3212, 0.2502], ["N", 0.7781, 0.4947, 0.3981], ["La", 0.5684, 0.6739, 0.3758], ["N", 0.0012, 0.1538, 0.6661], ["N", 0.0545, 0.6285, 0.4856], ["O", 0.8332, 0.4614, 0.823], ["O", 0.3164, 0.9168, 0.3267], ["O", 0.3262, 0.8549, 0.4277], ["La", 0.4428, 0.5799, 0.7249], ["La", 0.2452, 0.9823, 0.3959], ["O", 0.7711, 0.7853, 0.4185], ["La", 0.1045, 0.2018, 0.7412], ["La", 0.9341, 0.9962, 0.4255], ["O", 0.2251, 0.0297, 0.2505], ["O", 0.4161, 0.1855, 0.8728], ["O", 0.2077, 0.5557, 0.4177], ["La", 0.3907, 0.3276, 0.8191], ["O", 0.0321, 0.9794, 0.7566], ["O", 0.4716, 0.1232, 0.4342], ["O", 0.2217, 0.6556, 0.2704], ["La", 0.3208, 0.6371, 0.8443], ["La", 0.9917, 0.6921, 0.6508], ["O", 0.4089, 0.4621, 0.3709], ["N", 0.6755, 0.0357, 0.4713], ["O", 0.2117, 0.7456, 0.8845], ["La", 0.0253, 0.5048, 0.5621], ["La", 0.4323, 0.4569, 0.5348], ["O", 0.0701, 0.6765, 0.3584], ["La", 0.4245, 0.3994, 0.2911], ["La", 0.113, 0.7875, 0.2763], ["La", 0.3316, 0.6923, 0.6175], ["N", 0.6301, 0.5656, 0.3084], ["La", 0.5032, 0.3164, 0.4094], ["La", 0.6256, 0.971, 0.8055], ["O", 0.6782, 0.0771, 0.7106], ["O", 0.3245, 0.6616, 0.7594], ["O", 0.486, 0.7488, 0.443], ["La", 0.1, 0.1051, 0.3118], ["La", 0.892, 0.2304, 0.349], ["O", 0.8323, 0.3853, 0.5138], ["O", 0.6313, 0.6336, 0.5218], ["O", 0.9983, 0.0928, 0.5075], ["La", 0.8876, 0.717, 0.3662], ["H", 0.2237, 0.0436, 0.2148], ["H", 0.5489, 0.0096, 0.1968], ["H", 0.5862, 0.3236, 0.2142], ["H", 0.355, 0.4719, 0.2008], ["H", 0.2016, 0.7181, 0.9191], ["H", 0.8625, 0.7309, 0.9044], ["H", 0.1008, 0.2312, 0.8711], ["H", 0.5338, 0.4544, 0.9121]]}, "structure_after_r2scan": {"lattice_angstrom": [[12.271, 0.0, 0.0], [-6.135, 10.627, 0.0], [0.0, 0.0, 26.501]], "sites_fractional": [["Mo", 0.1838, 0.6392, 0.0536], ["Te", 0.8622, 0.3116, 0.9856], ["Te", 0.8645, 0.3092, 0.1237], ["Mo", 0.3648, 0.9793, 0.0546], ["Te", 0.0223, 0.6406, 0.9847], ["Te", 0.0305, 0.6442, 0.1268], ["Mo", 0.197, 0.1575, 0.054], ["Te", 0.8645, 0.8193, 0.9914], ["Te", 0.8683, 0.8223, 0.1198], ["Mo", 0.3567, 0.4712, 0.0545], ["Te", 0.0292, 0.1479, 0.9843], ["Te", 0.0306, 0.1509, 0.1237], ["Mo", 0.5441, 0.8229, 0.0553], ["Te", 0.1947, 0.4783, 0.9855], ["Te", 0.1912, 0.4771, 0.121], ["Mo", 0.5214, 0.3129, 0.0543], ["Te", 0.1917, 0.9786, 0.9898], ["Te", 0.1941, 0.9804, 0.119], ["Mo", 0.6966, 0.6468, 0.0559], ["Te", 0.3614, 0.3135, 0.9842], ["Te", 0.3614, 0.3125, 0.1245], ["Mo", 0.8613, 0.9937, 0.0545], ["Te", 0.5295, 0.6462, 0.9886], ["Te", 0.5261, 0.6434, 0.1212], ["Mo", 0.7012, 0.1422, 0.0546], ["Te", 0.3678, 0.8106, 0.9898], ["Te", 0.3611, 0.8078, 0.1201], ["Mo", 0.8733, 0.4798, 0.0562], ["Te", 0.5327, 0.1478, 0.9881], ["Te", 0.5309, 0.1488, 0.1206], ["Mo", 0.028, 0.8, 0.0552], ["Te", 0.701, 0.479, 0.9903], ["Te", 0.6978, 0.4766, 0.1214], ["Mo", 0.0272, 0.3101, 0.0532], ["Te", 0.6975, 0.9815, 0.9829], ["Te", 0.6985, 0.9828, 0.1263], ["La", 0.1959, 0.3714, 0.616], ["La", 0.9994, 0.5073, 0.4173], ["O", 0.0129, 0.6926, 0.7527], ["O", 0.0931, 0.9195, 0.3365], ["N", 0.532, 0.8069, 0.3244], ["N", 0.5269, 0.966, 0.228], ["La", 0.22, 0.3662, 0.4074], ["N", 0.9384, 0.4838, 0.6444], ["La", 0.8587, 0.2669, 0.6698], ["La", 0.7721, 0.5465, 0.4912], ["La", 0.7749, 0.8364, 0.7238], ["O", 0.4063, 0.2117, 0.3412], ["O", 0.9317, 0.4007, 0.3009], ["La", 0.7153, 0.3692, 0.5958], ["O", 0.5955, 0.3861, 0.5342], ["N", 0.5178, 0.8063, 0.8567], ["O", 0.5603, 0.4713, 0.8801], ["La", 0.6278, 0.6902, 0.8475], ["O", 0.0835, 0.9109, 0.6074], ["O", 0.2989, 0.0057, 0.5274], ["O", 0.8605, 0.752, 0.8668], ["O", 0.1778, 0.7352, 0.5774], ["O", 0.2452, 0.529, 0.6741], ["La", 0.5396, 0.1577, 0.7352], ["O", 0.9785, 0.3322, 0.7447], ["N", 0.9713, 0.241, 0.6025], ["N", 0.6529, 0.6499, 0.7637], ["N", 0.9087, 0.6775, 0.2804], ["O", 0.8628, 0.638, 0.5701], ["La", 0.6835, 0.6774, 0.6095], ["La", 0.124, 0.4463, 0.2591], ["N", 0.258, 0.5405, 0.5571], ["O", 0.5755, 0.769, 0.6752], ["N", 0.5541, 0.3321, 0.7847], ["La", 0.4485, 0.733, 0.2392], ["La", 0.2204, 0.1388, 0.5029], ["La", 0.3314, 0.9842, 0.8712], ["La", 0.5208, 0.0656, 0.5146], ["O", 0.4079, 0.5312, 0.819], ["La", 0.4096, 0.2973, 0.6634], ["La", 0.656, 0.8384, 0.501], ["La", 0.9993, 0.6668, 0.8383], ["La", 0.1194, 0.572, 0.7293], ["La", 0.4747, 0.0961, 0.2813], ["O", 0.2833, 0.2449, 0.583], ["N", 0.8949, 0.0437, 0.3357], ["La", 0.0705, 0.8089, 0.5203], ["N", 0.0842, 0.2164, 0.825], ["O", 0.0623, 0.9029, 0.4459], ["O", 0.2134, 0.7919, 0.6788], ["O", 0.7779, 0.9146, 0.8062], ["O", 0.6602, 0.1164, 0.3293], ["N", 0.1276, 0.3189, 0.3212], ["La", 0.3097, 0.7087, 0.4892], ["La", 0.2885, 0.9583, 0.6152], ["La", 0.7294, 0.512, 0.7448], ["O", 0.677, 0.8097, 0.2288], ["La", 0.8744, 0.2055, 0.5122], ["N", 0.359, 0.3224, 0.4668], ["O", 0.4755, 0.5007, 0.6291], ["La", 0.6361, 0.9627, 0.6272], ["La", 0.9839, 0.9797, 0.8343], ["O", 0.656, 0.1558, 0.5878], ["O", 0.8089, 0.6913, 0.6785], ["N", 0.3475, 0.5031, 0.2342], ["La", 0.3055, 0.7231, 0.3594], ["La", 0.9287, 0.3265, 0.8267], ["O", 0.147, 0.1384, 0.3996], ["La", 0.741, 0.67, 0.2339], ["La", 0.9777, 0.034, 0.5965], ["La", 0.7803, 0.4656, 0.3079], ["O", 0.6233, 0.3445, 0.6768], ["O", 0.0851, 0.5329, 0.8206], ["O", 0.706, 0.1792, 0.8332], ["La", 0.5614, 0.9808, 0.3985], ["La", 0.1986, 0.9228, 0.7438], ["O", 0.3991, 0.9897, 0.7912], ["La", 0.71, 0.9734, 0.2799], ["La", 0.632, 0.3169, 0.8618], ["O", 0.1394, 0.917, 0.8319], ["N", 0.764, 0.8941, 0.5894], ["O", 0.9857, 0.2903, 0.4338], ["N", 0.4838, 0.8666, 0.5579], ["O", 0.303, 0.3373, 0.7277], ["N", 0.3501, 0.0872, 0.6886], ["O", 0.5821, 0.322, 0.2507], ["N", 0.7915, 0.5089, 0.3987], ["La", 0.5884, 0.676, 0.3734], ["N", 0.0018, 0.2021, 0.6486], ["N", 0.038, 0.6289, 0.485], ["O", 0.8249, 0.4641, 0.8236], ["O", 0.3386, 0.9272, 0.3304], ["O", 0.3466, 0.8712, 0.4338], ["La", 0.4346, 0.5845, 0.7269], ["La", 0.2641, 0.9959, 0.397], ["O", 0.7789, 0.7917, 0.4243], ["La", 0.0846, 0.2101, 0.7346], ["La", 0.9382, 0.0077, 0.4255], ["O", 0.2427, 0.0377, 0.2493], ["O", 0.4016, 0.1888, 0.8741], ["O", 0.2167, 0.5615, 0.4195], ["La", 0.3741, 0.3289, 0.8195], ["O", 0.02, 0.9915, 0.7492], ["O", 0.4901, 0.1355, 0.4339], ["O", 0.2379, 0.6632, 0.2739], ["La", 0.3123, 0.6413, 0.8463], ["La", 0.9878, 0.6982, 0.6491], ["O", 0.422, 0.4653, 0.3704], ["N", 0.7006, 0.0432, 0.4692], ["O", 0.2012, 0.7526, 0.8849], ["La", 0.0359, 0.5132, 0.5608], ["La", 0.4404, 0.456, 0.535], ["O", 0.0958, 0.6945, 0.3626], ["La", 0.4308, 0.3993, 0.2894], ["La", 0.1306, 0.7979, 0.2783], ["La", 0.3355, 0.7028, 0.6181], ["N", 0.6296, 0.5653, 0.3021], ["La", 0.5135, 0.326, 0.411], ["La", 0.6141, 0.9692, 0.8046], ["O", 0.6736, 0.0736, 0.7101], ["O", 0.3217, 0.6736, 0.7624], ["O", 0.4976, 0.7541, 0.4402], ["La", 0.1062, 0.111, 0.3111], ["La", 0.8979, 0.2339, 0.3524], ["O", 0.839, 0.3799, 0.5207], ["O", 0.6342, 0.6341, 0.5209], ["O", 0.0003, 0.0884, 0.5098], ["La", 0.9279, 0.7432, 0.3768], ["H", 0.238, 0.0445, 0.2132], ["H", 0.5431, 0.0179, 0.1955], ["H", 0.602, 0.3277, 0.2151], ["H", 0.3388, 0.4516, 0.2022], ["H", 0.1963, 0.7248, 0.9194], ["H", 0.8602, 0.7496, 0.9034], ["H", 0.1025, 0.2408, 0.8626], ["H", 0.5254, 0.4583, 0.9137]]}, "definitions": "The barrier for holes is the channel's valence edge less the insulator's, and that for electrons is the insulator's conduction edge less the channel's. By our own rule, the glass's valence edge passes over one filled level for every 20 anions, which in oxides usually puts it 0.2 to 0.7 eV under the highest, and with nitrogen can put it further. Its conduction edge passes over up to as many empty levels that are spread over fewer than ten atoms.", "notes_on_the_results": {"why_null": "Most of this design's stacks have no gap, so charge can cross their interfaces and pin the line-up. The mean barriers are left null, as are those of each stack with no gap."}, "run_times": ["r²SCAN and HSE06 on the channel in our DFT code, 2 runs (3 to 12 atoms): 17 to 235 s each on 16 vCPUs (AMD EPYC, Intel Xeon).", "melt, quench and vibrations of the glass with PET-MAD, 6 runs (92 atoms): 809 to 1,671 s each on 4 vCPUs (AMD EPYC, Intel Xeon).", "r²SCAN relaxation of the glass in our DFT code, 6 runs (92 atoms): 412 to 1,314 s each on 16 vCPUs (AMD EPYC).", "levels of the glass in our DFT code, once with HSE06 and twice with dielectric-dependent PBE0, 6 runs (92 atoms): 327 to 481 s each on 16 vCPUs (AMD EPYC).", "melt and quench of the film with PET-MAD, 16 runs (136 atoms): 1,942 to 4,006 s each on 4 vCPUs (AMD EPYC).", "relaxation of the sheet on the film with PET-MAD and D3, 16 runs (172 atoms): 446 to 1,077 s each on 4 vCPUs (AMD EPYC).", "r²SCAN+rVV10 relaxation of the stack in our DFT code, 16 runs (172 atoms): 159 to 588 s each on 16 vCPUs (AMD EPYC, Intel Xeon)."]}